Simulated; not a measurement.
{"formula": "MoO2Br2", "space_group": "Cc", "property": "phonon spectrum", "method": {"name": "harmonic phonons by finite displacements in r²SCAN+rVV10", "program": "Our DFT code for the forces and phonopy 4.13 for the interpolation, with our own scripts for the force constants and sums", "known_error": "In our tests of r²SCAN, 11 of 136 crystals with a measured structure had an imaginary mode, and in 7 crystals whose lowest mode was at 20i to 73i cm⁻¹, VASP's lay within 9 cm⁻¹ of it."}, "notes": ["The force constants are from frozen waves at 6 distinct wavevectors, on a superlattice that is at least 7 Å across.", "The LO–TO splitting is from Born charges and ε∞ found by perturbation theory in our DFT code with r²SCAN.", "The zone's boundary is listed only where a wave doubles the cell.", "The dispersion's lines are in the reciprocal axes of the conventional cell, and run from Γ up to the wave that doubles the primitive cell. A point with * is interpolated, which is least sure for the lowest branches, and can make a real mode imaginary. At ζ = 0 the longitudinal modes have their shift for that direction. On a superlattice under 10 Å across, a low mode with * can be off by half or more, as one was in our test of HfVGe.", "A negative frequency is an imaginary one.", "Wavevectors q are in the reciprocal axes of the conventional cell.", "The remaining notes are on the crystal's structure and ground state.", "The gap in r²SCAN+rVV10 is typically 20 to 30% too narrow, by our tests."], "caution": "Some of these results are doubtful; see the notes after them.", "structure": {"cell": {"a": 15.43, "b": 3.91, "c": 7.65, "beta": 104.21}, "sites": [["Mo", "4a", 0, 0.0686, 0], ["O", "4a", 0, 0.0111, 0.7742], ["O", "4a", 0, 0.4927, 0.5197], ["Br", "4a", 0.1611, 0.0198, 0.6227], ["Br", "4a", 0.3389, 0.4805, 0.9632]], "relaxed_in": "r²SCAN+rVV10", "starting_structure": "a calculated one from the Materials Project"}, "values": {"has_imaginary_modes": true, "most_imaginary_frequency_cm-1": -44, "most_imaginary_at": "q = (1/2, 1/2, 0)", "highest_frequency_cm-1": 990, "optical_frequencies_at_gamma_cm-1": [50, 60, 74, 77, 80, 84, 85, 101, 102, 150, 193, 226, 250, 266, 270, 285, 300, 311, 319, 337, 361, 382, 398, 718, 809, 831, 944], "frequencies_at_zone_boundary_cm-1": {"q = (1/2, 1/2, 0)": [-44, 49, 52, 53, 64, 68, 78, 81, 82, 88, 109, 147, 178, 197, 213, 253, 253, 274, 298, 299, 313, 313, 337, 374, 383, 413, 746, 880, 969, 990], "q = (1, 0, 0)": [23, 23, 40, 51, 60, 74, 75, 76, 79, 85, 102, 103, 149, 193, 222, 250, 266, 270, 300, 301, 313, 319, 337, 361, 382, 415, 718, 809, 831, 944], "q = (1, 0, 1/2)": [34, 34, 42, 42, 75, 75, 77, 77, 86, 86, 123, 123, 169, 169, 230, 230, 285, 285, 288, 288, 314, 314, 358, 358, 384, 384, 803, 803, 900, 900], "q = (0, 0, 1/2)": [36, 36, 38, 38, 74, 74, 78, 78, 81, 81, 122, 122, 174, 174, 231, 231, 278, 278, 286, 286, 313, 313, 359, 359, 378, 378, 804, 804, 912, 912], "q = (1/2, 1/2, 1/2)": [51, 52, 55, 57, 69, 72, 78, 80, 103, 104, 134, 134, 184, 185, 213, 213, 263, 264, 298, 298, 313, 313, 351, 351, 395, 395, 840, 841, 978, 978]}, "dispersion_cm-1": {"(ζ, 0, 0)": {"ζ = 0": [0, 0, 0, 50, 60, 74, 77, 80, 84, 85, 101, 102, 150, 193, 226, 250, 266, 270, 300, 300, 313, 319, 337, 361, 382, 416, 718, 809, 831, 944], "ζ = 1/12*": [-2, 3, 6, 50, 60, 74, 77, 80, 84, 85, 101, 102, 150, 193, 226, 250, 266, 270, 300, 300, 313, 319, 337, 361, 382, 416, 718, 809, 831, 944], "ζ = 1/2*": [16, 16, 28, 50, 58, 76, 77, 77, 82, 84, 101, 103, 149, 193, 224, 250, 266, 270, 300, 301, 313, 319, 337, 361, 382, 416, 718, 809, 831, 944], "ζ = 1": [23, 23, 40, 51, 60, 74, 75, 76, 79, 85, 102, 103, 149, 193, 222, 250, 266, 270, 300, 301, 313, 319, 337, 361, 382, 415, 718, 809, 831, 944]}, "(0, ζ, 0)": {"ζ = 0": [0, 0, 0, 50, 60, 74, 77, 80, 84, 85, 102, 102, 150, 193, 226, 250, 266, 270, 285, 307, 311, 319, 337, 361, 386, 398, 718, 831, 900, 944], "ζ = 1/2*": [-44, 49, 51, 54, 62, 71, 76, 81, 82, 87, 109, 147, 178, 197, 213, 253, 253, 274, 298, 299, 313, 313, 337, 374, 383, 413, 746, 880, 969, 990], "ζ = 1": [23, 23, 40, 51, 60, 74, 75, 76, 79, 85, 102, 103, 149, 193, 222, 250, 266, 270, 300, 301, 313, 319, 337, 361, 382, 415, 718, 809, 831, 944]}, "(0, 0, ζ)": {"ζ = 0": [0, 0, 0, 50, 60, 74, 77, 80, 84, 85, 101, 104, 150, 193, 226, 250, 270, 275, 286, 300, 311, 319, 344, 361, 382, 399, 790, 809, 870, 944], "ζ = 1/4*": [19, 23, 41, 51, 57, 77, 77, 79, 83, 83, 107, 122, 147, 191, 226, 244, 272, 278, 284, 295, 311, 317, 348, 365, 374, 392, 796, 808, 883, 936], "ζ = 1/2": [36, 36, 38, 38, 74, 74, 78, 78, 81, 81, 122, 122, 174, 174, 231, 231, 278, 278, 286, 286, 313, 313, 359, 359, 378, 378, 804, 804, 912, 912]}}, "density_of_states": {"bin_width_cm-1": 50, "percent_of_modes": [7, 25, 7, 7, 6, 13, 9, 10, 1, 0, 0, 0, 0, 0, 1, 2, 3, 2, 3, 3], "percent_imaginary": 0.1}, "mean_frequency_cm-1": null, "zero_point_energy_meV_per_atom": null, "vibrational_entropy_J_per_K_mol_atoms": null, "isochoric_heat_capacity_J_per_K_mol_atoms": null}, "ground_state": {"method": "r²SCAN+rVV10", "program": "our DFT code", "energy_above_hull_meV_per_atom": 0, "magnetic_order": "none"}, "notes_on_the_results": {"notes": ["There are imaginary modes at 1 of the 6 wavevectors that were calculated. The lowest calculated mode is 44i cm⁻¹ at q = (1/2, 1/2, 0). It has 91% of its kinetic energy on O. O moves furthest. So the crystal would distort at 0 K, unless zero-point motion prevents it. Heat can make such a structure stable, which harmonic phonons can't show.", "The optical frequencies at Γ are without the shift of the longitudinal modes, which takes none above the highest.", "The sums over the modes don't count as values, since they need every mode to be real. With every imaginary mode, which is 0.2% of all, taken as a real one of the same size, the sums over the zone give a mean frequency of 282 cm⁻¹, a zero-point energy of 52.4 meV per atom, and at 298 K an entropy of 30.2 and a heat capacity of 20.6 J/(K·mol of atoms). The lowest gap in the spectrum runs from 319 to 337 cm⁻¹."]}, "run_times": {"this_property": ["Our DFT code, r²SCAN+rVV10 single point, 138 runs: from 6 s (10 atoms, 112 k-points) to 17 s (20 atoms, 56 k-points) on 16 vCPUs (AMD EPYC), summing to 26 min.", "Our DFT code, r²SCAN DFPT permittivity and Born charges with their ground state (10 atoms, 80 k-points, further k-points of its own for the field's response): 23 s on 16 vCPUs (AMD EPYC).", "phonopy, phonon spectrum and thermal properties from given force constants (10 atoms): 4 s on 4 vCPUs (AMD EPYC).", "phonopy, phonon density of states from given force constants (10 atoms): 2 s on 4 vCPUs (AMD EPYC).", "phonopy, phonon dispersion from given force constants (10 atoms): 2 s on 4 vCPUs (AMD EPYC).", "Together these used 7.1 vCPU-hours."]}}